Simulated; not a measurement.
{"material": "amorphous SiO₂/largely crystalline HfO₂ with an oxide layer of 75% Mo and 25% Sc", "family": "dipole layers between amorphous silica and largely crystalline hafnia", "design": {"dopant": "Sc", "codopant": "Mo", "share": 75}, "added_cations_1e14_per_cm2": {"Mo": 5.44, "Sc": 1.81}, "method": "Learned potentials made this structure. NEP89 quenched the two films, and PET-MAD relaxed them, and then, with every mass set to 25 u, melted the middle of the stack at 5000 K, held it at 3200 K for 4.5 ps, cooled it to 1400 K in 9 ps and then to 100 K, and relaxed it. r²SCAN at 500 eV (PAW, Γ point, dipole correction) then relaxed it for up to 12 steps, towards 0.12 eV/Å. Atoms tagged 0 stayed where the potentials put them, and those tagged 2 moved as one body. The undoped stacks' and crystalline oxides' values were calculated beforehand in the DFT code, with the same PAW files. A threshold shift is the vacuum step of a blank, which is the same stack with a layer of HfO₂, less this stack's.", "check_against_measurements": "This method missed its check: for six elements, differences between mean shifts were 0.32 V off, where 0.25 was allowed and predicting no change gives 0.44. That supports a large change's direction, and not its size. The other quantities are unchecked. No measured shift was compared for Mo. Measured with Sc alone, in other stacks: −0.05 V for a whole film of its oxide, with fixed charge taken out (Adachi et al., ECS Transactions 11(4), 157, 2007).", "limits": "There is no silicon channel, gate metal or fixed charge, and the layer was put at the interface by hand. The potentials have no explicit long-range electrostatics. PET-MAD's energies favour large dipoles more than r²SCAN's do, so it probably exaggerates differences between layers. The slab's free faces can set its gap. The melt's height is fixed by an assumed volume for each oxide, which the added thickness mostly repeats.", "note": "This is one small glass. Its step scatters from glass to glass by 0.6 to 1.2 V, depending on the layer, so only the mean of many is a prediction. A state's shares are as the DFT code divides it among the atoms, and another division would give other shares.", "zero_of_the_shifts": "The blank only adds HfO₂ to HfO₂, which should shift nothing, yet its vacuum step lies 0.26 ± 0.05 V from that of the stack with no layer, for an unknown cause. So the zero of these shifts is unsure by about that much, and those from the blank were mostly more negative than the measured ones. This layer's mean shift is negative from the blank and positive from the stack with no layer, so the calculation doesn't show which way it moves a threshold.", "threshold_shift_of_all_cells_V": {"mean": -0.142, "standard_error": 0.07, "cells": 127, "mean_from_the_stack_with_no_layer": 0.121}, "r2SCAN": {"vacuum_step_hafnia_less_silica_eV": -1.664, "slab_gap_eV": 1.788, "highest_filled_state_shares": {"O": 0.94, "Si": 0.0, "Hf": 0.04, "Mo": 0.01, "Sc": 0.01}, "lowest_empty_state_shares": {"O": 0.37, "Si": 0.0, "Hf": 0.03, "Mo": 0.59, "Sc": 0.01}, "threshold_shift_V": 0.518, "largest_force_left_eV_per_angstrom": 0.37, "dopants": {"Mo": {"effective_coordination_number": 4.15, "oxygen_bond_angstrom": 1.815, "share_of_its_oxygens_on_Si": 0.07, "share_of_its_oxygens_on_Hf": 0.57}, "Sc": {"effective_coordination_number": 5.27, "oxygen_bond_angstrom": 2.105, "share_of_its_oxygens_on_Si": 0.17, "share_of_its_oxygens_on_Hf": 0.58}}, "Si_O_Si_bridges": 44, "oxygens_on_one_Si": 8, "O_O_bonds": 0}, "structure_from_the_learned_potentials": {"cell_angstrom": [10.5, 10.5, 30.0], "elements": "O O O O O O O O O Si O O Si Si O Si Si Si O O O O O O O Si O O O O O Si O O O O O O O O O O Si Si Si O Si O O O Si O O O Si Si O O Si Si Si O Si O Si Si O O Si O Si Si O Hf O O Hf Hf Hf O O Hf Hf O O O O Hf O O O O Hf Hf Hf Hf Hf O O O O Hf Hf O O O Hf O Hf O O O Hf Hf O O Hf O O Hf O Hf O O O Hf Hf O O O O O O Hf O O O O O O O O O O Mo O O O O O O O O O Sc O O Mo O O Mo O O Mo Sc Mo O O O O O O Mo", "tags": "01101110110101000101001000100111001000011100110111111101000100000100111121112212122111121122111111222112222212221121222222121221111122122212111111111111111111111111111111111", "positions_angstrom": [[2.528, 2.356, 7.758], [2.842, 8.299, 10.767], [8.604, 10.242, 10.577], [9.384, 2.866, 5.486], [4.595, 1.794, 13.304], [0.067, 4.208, 11.791], [10.234, 1.008, 18.65], [5.701, 1.542, 8.144], [4.88, 1.873, 10.643], [1.554, 7.691, 9.963], [9.777, 0.232, 5.755], [1.131, 6.306, 10.702], [1.121, 2.605, 8.532], [8.038, 1.162, 11.096], [4.651, 5.591, 5.216], [5.046, 5.304, 8.37], [5.757, 1.38, 6.531], [9.142, 9.048, 9.647], [10.267, 6.33, 7.571], [5.148, 4.187, 15.898], [6.161, 8.542, 7.873], [0.676, 4.146, 8.376], [3.256, 3.736, 14.059], [8.3, 8.687, 6.204], [2.06, 7.514, 8.356], [2.782, 2.344, 6.14], [4.174, 10.228, 12.018], [6.246, 7.569, 5.43], [6.214, 5.723, 7.338], [7.907, 7.931, 9.637], [0.134, 8.523, 10.095], [10.206, 5.658, 11.202], [2.756, 3.814, 5.452], [6.211, 10.37, 6.056], [7.397, 2.156, 9.967], [10.495, 1.789, 7.691], [9.468, 9.701, 8.21], [2.093, 6.323, 6.047], [4.251, 1.66, 5.918], [5.509, 8.816, 10.426], [0.974, 2.25, 10.094], [4.704, 7.735, 12.719], [6.706, 8.83, 6.376], [8.045, 3.649, 6.072], [4.263, 8.695, 11.466], [6.784, 0.809, 12.102], [3.29, 5.213, 6.034], [7.279, 7.975, 13.234], [9.302, 1.935, 11.712], [5.287, 6.552, 9.414], [5.174, 1.012, 11.986], [5.496, 3.969, 9.184], [5.29, 9.311, 14.702], [9.433, 6.595, 12.308], [1.117, 7.121, 7.085], [5.098, 9.273, 16.316], [1.428, 1.684, 5.491], [7.371, 4.934, 5.244], [9.78, 4.975, 8.337], [0.268, 2.616, 11.544], [6.162, 5.963, 5.733], [6.855, 2.518, 6.095], [9.676, 9.382, 6.639], [8.59, 4.231, 7.512], [10.389, 1.69, 6.059], [6.273, 7.892, 9.342], [3.717, 4.89, 7.564], [0.492, 8.458, 6.394], [5.796, 7.93, 13.93], [9.312, 5.376, 9.844], [5.867, 2.428, 9.475], [8.804, 7.443, 13.572], [3.605, 9.082, 24.784], [4.966, 6.0, 16.859], [8.557, 3.002, 19.773], [0.932, 4.607, 15.41], [1.856, 2.681, 24.354], [1.856, 7.93, 24.352], [1.71, 6.763, 20.524], [7.107, 6.641, 24.72], [3.517, 7.846, 20.7], [3.605, 5.266, 23.254], [5.356, 7.93, 24.352], [2.658, 2.311, 18.84], [1.863, 7.775, 18.715], [3.247, 5.975, 15.652], [7.085, 5.492, 20.936], [0.109, 0.017, 23.253], [5.126, 10.41, 19.285], [3.51, 2.852, 20.958], [0.103, 3.832, 24.778], [5.354, 9.397, 22.964], [1.928, 1.348, 20.622], [5.198, 1.379, 20.633], [5.438, 6.766, 20.659], [7.001, 9.408, 19.249], [2.505, 0.959, 17.334], [6.621, 9.09, 16.968], [0.106, 6.642, 24.72], [3.607, 1.392, 24.726], [1.856, 4.146, 22.962], [7.931, 7.476, 16.666], [0.125, 9.281, 18.656], [8.858, 9.401, 22.96], [1.858, 1.419, 22.772], [8.859, 6.672, 22.766], [8.856, 2.679, 24.347], [0.107, 9.084, 24.778], [9.079, 1.177, 20.577], [7.103, 3.83, 24.773], [5.352, 1.418, 22.766], [7.107, 1.391, 24.717], [8.761, 6.95, 20.58], [3.625, 8.827, 18.95], [5.356, 6.669, 22.769], [0.064, 7.945, 20.389], [5.354, 2.68, 24.347], [8.855, 4.149, 22.959], [8.861, 1.421, 22.764], [0.105, 5.266, 23.252], [1.858, 6.668, 22.769], [7.106, 0.014, 23.251], [0.29, 0.246, 21.195], [3.606, 3.833, 24.78], [8.301, 7.759, 18.674], [7.105, 5.266, 23.252], [3.606, 0.015, 23.258], [10.476, 5.546, 21.166], [7.079, 8.111, 20.964], [3.362, 4.444, 17.67], [3.699, 5.342, 20.969], [3.579, 0.298, 21.216], [1.859, 9.394, 22.96], [8.857, 7.932, 24.348], [7.062, 0.547, 21.002], [3.606, 6.641, 24.724], [0.106, 1.391, 24.724], [5.353, 4.147, 22.958], [8.936, 9.814, 19.777], [7.106, 9.082, 24.777], [5.118, 5.433, 18.985], [8.756, 6.712, 15.004], [0.326, 2.766, 20.729], [5.495, 7.942, 19.068], [10.383, 4.133, 19.562], [7.931, 3.362, 17.271], [5.409, 3.042, 19.394], [1.569, 10.384, 14.424], [4.182, 0.046, 16.808], [2.097, 10.313, 19.157], [6.339, 4.225, 13.256], [4.189, 8.06, 16.99], [2.396, 2.291, 15.902], [5.928, 6.939, 15.227], [7.173, 4.4, 18.876], [1.271, 2.056, 12.637], [6.951, 5.884, 17.363], [5.567, 3.223, 14.376], [1.674, 4.869, 19.539], [9.746, 8.669, 16.803], [0.516, 9.171, 15.221], [1.43, 7.79, 15.178], [6.719, 2.137, 14.953], [2.57, 4.339, 15.626], [2.559, 1.646, 13.903], [8.866, 1.849, 17.49], [0.026, 3.442, 17.976], [9.067, 5.391, 19.139], [9.709, 8.808, 13.898], [7.611, 0.78, 18.178], [9.362, 1.253, 15.983], [1.158, 10.068, 16.896], [3.71, 4.031, 19.476]]}, "structure_after_r2SCAN": {"cell_angstrom": [10.5, 10.5, 30.0], "elements": "O O O O O O O O O Si O O Si Si O Si Si Si O O O O O O O Si O O O O O Si O O O O O O O O O O Si Si Si O Si O O O Si O O O Si Si O O Si Si Si O Si O Si Si O O Si O Si Si O Hf O O Hf Hf Hf O O Hf Hf O O O O Hf O O O O Hf Hf Hf Hf Hf O O O O Hf Hf O O O Hf O Hf O O O Hf Hf O O Hf O O Hf O Hf O O O Hf Hf O O O O O O Hf O O O O O O O O O O Mo O O O O O O O O O Sc O O Mo O O Mo O O Mo Sc Mo O O O O O O Mo", "tags": "01101110110101000101001000100111001000011100110111111101000100000100111121112212122111121122111111222112222212221121222222121221111122122212111111111111111111111111111111111", "positions_angstrom": [[2.528, 2.356, 7.758], [2.822, 8.334, 10.766], [8.663, 10.221, 10.575], [9.384, 2.866, 5.486], [4.735, 1.802, 13.301], [0.212, 4.138, 11.756], [10.469, 0.282, 18.422], [5.701, 1.542, 8.144], [4.926, 1.86, 10.651], [1.571, 7.674, 9.944], [9.777, 0.232, 5.755], [1.229, 6.231, 10.598], [1.121, 2.605, 8.532], [8.078, 1.136, 11.069], [4.651, 5.591, 5.216], [5.046, 5.304, 8.37], [5.757, 1.38, 6.531], [9.153, 9.018, 9.636], [10.267, 6.33, 7.571], [5.221, 4.009, 15.739], [6.161, 8.542, 7.873], [0.676, 4.146, 8.376], [3.084, 3.636, 14.041], [8.3, 8.687, 6.204], [2.06, 7.514, 8.356], [2.782, 2.344, 6.14], [4.184, 10.23, 12.051], [6.246, 7.569, 5.43], [6.214, 5.723, 7.338], [7.902, 7.921, 9.636], [0.133, 8.461, 10.082], [10.335, 5.557, 11.117], [2.756, 3.814, 5.452], [6.211, 10.37, 6.056], [7.421, 2.131, 9.951], [10.495, 1.789, 7.691], [9.468, 9.701, 8.21], [2.093, 6.323, 6.047], [4.251, 1.66, 5.918], [5.492, 8.851, 10.395], [1.009, 2.192, 10.076], [4.707, 7.681, 12.633], [6.706, 8.83, 6.376], [8.045, 3.649, 6.072], [4.258, 8.698, 11.442], [6.833, 0.732, 12.065], [3.29, 5.213, 6.034], [7.337, 7.698, 13.042], [9.321, 1.937, 11.685], [5.28, 6.558, 9.411], [5.241, 0.979, 11.972], [5.514, 3.966, 9.179], [5.605, 9.108, 14.595], [9.574, 6.54, 12.141], [1.117, 7.121, 7.085], [5.381, 9.059, 16.203], [1.428, 1.684, 5.491], [7.371, 4.934, 5.244], [9.78, 4.975, 8.337], [0.317, 2.539, 11.527], [6.162, 5.963, 5.733], [6.855, 2.518, 6.095], [9.676, 9.382, 6.639], [8.59, 4.231, 7.512], [10.389, 1.69, 6.059], [6.268, 7.894, 9.34], [3.717, 4.89, 7.564], [0.492, 8.458, 6.394], [5.882, 7.71, 13.773], [9.334, 5.304, 9.847], [5.892, 2.427, 9.467], [8.866, 7.235, 13.402], [3.84, 8.269, 24.503], [5.226, 5.898, 16.771], [8.778, 2.278, 19.472], [0.965, 4.272, 15.696], [2.091, 1.868, 24.072], [2.092, 7.117, 24.07], [1.93, 6.004, 20.282], [7.343, 5.828, 24.439], [3.799, 7.044, 20.568], [3.84, 4.453, 22.972], [5.591, 7.116, 24.071], [2.954, 1.564, 18.67], [2.158, 7.136, 18.579], [3.256, 5.616, 16.141], [7.338, 4.714, 20.672], [0.345, -0.797, 22.972], [5.436, 9.643, 19.004], [3.809, 2.0, 20.782], [0.339, 3.018, 24.496], [5.59, 8.583, 22.683], [2.157, 0.624, 20.387], [5.444, 0.598, 20.381], [5.66, 5.937, 20.362], [7.279, 8.65, 19.024], [2.775, 0.412, 17.039], [6.882, 8.538, 16.816], [0.342, 5.829, 24.439], [3.843, 0.578, 24.445], [2.092, 3.332, 22.681], [8.231, 6.956, 16.444], [0.436, 8.609, 18.453], [9.094, 8.587, 22.679], [2.094, 0.606, 22.491], [9.095, 5.858, 22.484], [9.091, 1.866, 24.065], [0.342, 8.27, 24.496], [9.301, 0.457, 20.284], [7.338, 3.017, 24.492], [5.588, 0.604, 22.485], [7.342, 0.577, 24.436], [8.992, 6.153, 20.316], [3.842, 8.255, 18.984], [5.591, 5.855, 22.487], [0.276, 7.176, 20.139], [5.59, 1.867, 24.066], [9.091, 3.335, 22.677], [9.097, 0.607, 22.483], [0.341, 4.452, 22.97], [2.094, 5.854, 22.487], [7.342, -0.799, 22.97], [0.523, -0.521, 20.903], [3.841, 3.02, 24.498], [8.511, 7.009, 18.47], [7.34, 4.452, 22.97], [3.841, -0.798, 22.976], [10.672, 4.771, 20.901], [7.222, 7.33, 20.655], [3.511, 3.599, 17.598], [3.902, 4.53, 20.66], [3.818, -0.61, 20.871], [2.094, 8.581, 22.679], [9.093, 7.119, 24.067], [7.304, -0.234, 20.755], [3.841, 5.827, 24.442], [0.342, 0.578, 24.442], [5.589, 3.334, 22.676], [9.177, 9.066, 19.522], [7.342, 8.268, 24.496], [5.441, 4.589, 18.723], [8.856, 6.296, 14.698], [0.556, 2.032, 20.448], [5.594, 7.039, 18.652], [10.632, 3.4, 19.257], [8.13, 2.615, 16.924], [5.683, 2.22, 19.128], [1.708, 10.116, 14.234], [4.63, -0.033, 16.558], [2.319, 9.684, 18.865], [5.669, 4.739, 12.931], [4.327, 7.967, 16.825], [2.492, 1.906, 15.785], [5.935, 6.648, 15.021], [7.419, 3.708, 18.473], [1.28, 1.889, 12.604], [7.202, 5.348, 17.031], [5.631, 3.456, 14.042], [1.809, 4.203, 19.206], [10.05, 8.037, 16.646], [0.713, 8.824, 14.978], [1.568, 7.44, 14.614], [7.213, 2.874, 14.096], [2.613, 3.994, 15.717], [2.655, 1.457, 13.77], [9.11, 1.145, 17.26], [0.21, 2.627, 17.693], [9.312, 4.65, 18.825], [9.697, 8.595, 13.871], [7.872, 0.118, 18.039], [9.579, 0.422, 15.786], [1.483, 9.424, 16.664], [4.057, 3.205, 19.233]]}, "run_times": ["melt and quench of 2 cells with the learned potential PET-MAD, 64 runs (173 atoms): 3,276 to 6,754 s each on 4 vCPUs (AMD EPYC).", "r²SCAN relaxation, 128 runs (173 atoms): 110 to 1,056 s each on 16 vCPUs (AMD EPYC, Intel Xeon).", "HSE06 single point, 4 runs (173 atoms): 512 to 878 s each on 16 vCPUs (AMD EPYC, Intel Xeon)."]}